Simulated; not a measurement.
{"formula": "HfFeAl", "space_group": "P-62m", "property": "relaxed structure and formation energy", "method": {"name": "r²SCAN", "program": "dft", "known_error": "On magnetic metals in our tests, it missed measured formation enthalpies by 0.08 eV per atom and volumes by 2% on average. Its competing phases and elements may have used any of our builds. Put on one zero, their energies agreed within 0.13 meV per atom in nine of ten, but about one magnetic run in fifty ended in another state."}, "notes": ["A learned potential took the relaxation's first steps, and DFT finished it. No distortion of lower symmetry was looked for, except any that an order of spins or orbitals brings, so the crystal may be unstable against one.", "The values with spin–orbit coupling rest on a further run, with no atom moved and the spins started along c. All the others leave it out.", "The hull is built from a list of measured and predicted phases of these elements, in the same method. Most of those were relaxed by a learned potential and then loosely by DFT, which in a few left the potential's cell as it was.", "In our tests the cohesive energies of 22 transition metals missed by 0.4 eV per atom on average, and a compound carries its elements' errors in proportion.", "The states at the Fermi level are averaged over about 0.1 eV.", "A label such as Fe1 counts that element's sites, in the structure's order.", "The formation energy is relative to hcp Hf, ferromagnetic bcc Fe and fcc Al.", "r²SCAN puts the magnetic metals Cr, Fe and Co too low in energy beside many of their compounds, so one that has been made can seem unstable, most of all where that element is among its competing phases. In our tests, the formation energies of CoSb, Co₂P, Zr₂Co, HfCo₂, FeGe, FeSi and Cr₃Si lay about 0.1 to 0.2 eV per atom above measured ones, but those of Pt's alloys with Cr or Fe (CrPt₃, FePt, FePt₃ and Fe₃Pt) lay about as far below.", "r²SCAN can give a metal moments that are too large, or that the real one lacks, and can choose the wrong order."], "values": {"formation_energy_eV_per_atom": -0.276, "energy_above_hull_meV_per_atom": 125, "cohesive_energy_eV_per_atom": 5.15, "band_gap_eV": 0.0, "states_at_fermi_level_per_eV_per_atom": 0.85, "unenhanced_sommerfeld_coefficient_mJ_per_K2_per_mol_of_atoms": 2.01, "density_g_per_cm3": 9.12, "volume_Å3_per_atom": 15.86, "magnetic_order": "ferrimagnetic", "kind_of_order_is_decided_in_this_method": true, "net_moment_μB_per_formula_unit": 0.29, "formation_energy_with_spin_orbit_eV_per_atom": -0.279, "band_gap_with_spin_orbit_eV": 0.0, "states_at_fermi_level_with_spin_orbit_per_eV_per_atom": 0.87, "dimensions_of_bonding": 3, "is_polar": false, "nearest_neighbours_Å": {"Fe–Al": 2.46, "Hf–Fe": 2.72}, "neighbours": {"Hf": "5 Fe (4 at 2.72 and 1 at 2.81 Å), 6 Al (2 at 2.92 and 4 at 3.00 Å) and 2 Hf at 3.42 Å", "Fe1": "6 Al at 2.46 Å and 3 Hf at 2.81 Å", "Fe2": "3 Al at 2.63 Å and 6 Hf at 2.72 Å", "Al": "4 Fe (2 at 2.46 and 2 at 2.63 Å) and 6 Hf (2 at 2.92 and 4 at 3.00 Å)"}, "shortest_distances_of_other_pairs_Å": {"Al–Al": 3.05, "Fe–Fe": 3.42}, "lowest_mixture_of_other_formulas": [{"formula": "Hf2FeAl3", "space_group": "P6_3/mmc", "share_of_atoms": 0.5, "formation_energy_eV_per_atom": -0.466, "structure_is_from": "Alexandria"}, {"formula": "Hf2Fe3Al", "space_group": "P6_3/mmc", "share_of_atoms": 0.5, "formation_energy_eV_per_atom": -0.335, "structure_is_by_analogy": true}], "energy_above_that_mixture_meV_per_atom": 125}, "structure": {"cell": {"a": 6.938, "c": 3.423}, "sites": [["Hf", "3f", 0.405, 0, 0], ["Fe", "1a", 0, 0, 0], ["Fe", "2d", "1/3", "2/3", 0.5], ["Al", "3g", 0.7459, 0, 0.5]], "relaxed_in": "r²SCAN", "before_relaxation": {"source": "a calculated one from the Alexandria database", "space_group": "P-62m", "cell": {"a": 6.945, "c": 3.34}, "sites": [["Hf", "3f", 0.4062, 0, 0], ["Fe", "1a", 0, 0, 0], ["Fe", "2d", "1/3", "2/3", 0.5], ["Al", "3g", 0.7439, 0, 0.5]]}}, "notes_on_the_results": {"notes": ["Another structure of this formula, one from the Materials Project in space group Amm2, lies 116 meV per atom below the crystal. That structure has a formation energy of −0.391 eV per atom and 15.6 Å³ per atom, and is listed with 12 atoms in its primitive cell. On its own mesh of k-points, that structure's gap is zero in r²SCAN.", "The relaxed crystal is itself among the listed phases, one built by analogy with a form of HfNiAl."]}, "run_times": {"relaxation_and_ground_state": ["The learned potential PET-OMat, first guess at the structure, which DFT may not use (9 atoms): 9 s on 4 vCPUs (AMD EPYC).", "r²SCAN single point, 4 runs (9 atoms, spin-polarised): from 2.1 min (396 k-points, light settings) to 4.7 min (112 k-points) on 4 vCPUs (Intel Xeon), summing to 12 min.", "r²SCAN relaxation, 4 runs (spin-polarised): from 24 s (9 atoms, 297 k-points, 2 steps) to 60 s (18 atoms, 128 k-points, 6 steps) on 16 vCPUs (Intel Xeon), summing to 2.5 min.", "r²SCAN single point, 7 runs (9 atoms): from 20 s (432 k-points, light settings) to 66 s (735 k-points, spin-polarised) on 4 vCPUs (Intel Xeon), summing to 5.2 min.", "r²SCAN single point, 9 runs (18 atoms, spin-polarised): from 21 s (6×6×6 k-mesh, light settings) to 2.8 min (360 k-points) on 16 vCPUs (Intel Xeon), summing to 7.7 min.", "r²SCAN single point with band energies (9 atoms, 720 k-points, bands at 158 k-points, spin-polarised): 40 s on 16 vCPUs (Intel Xeon).", "r²SCAN single point with density of states (9 atoms, 225 k-points, 1,800-point k-mesh for the density of states, spin-polarised): 32 s on 16 vCPUs (Intel Xeon).", "r²SCAN+SOC single point with density of states (9 atoms, 225 k-points, 1,800-point k-mesh for the density of states): 93 s on 16 vCPUs (Intel Xeon).", "Together these used 4.6 vCPU-hours."]}}